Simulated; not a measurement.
{"formula": "CsRhUS3", "space_group": "Cmcm", "property": "Bader charges", "method": {"name": "r²SCAN+rVV10, with Bader's analysis of the density", "program": "our DFT code", "known_error": "In our tests on over 100 crystals, our DFT code's and VASP's mean charges of an element differed by 0.01 e in the median, and by about 0.3 e at most, in perchlorates, where our DFT code's match a calculation with all the electrons."}, "notes": ["Sites are numbered by element in the order of the structure's list, and are given only where an element's atoms differ by 0.05 e or more.", "A Bader charge is not an oxidation state: in a salt it's usually smaller, and in an alloy it also counts how the atoms share the space.", "Our own script averages the atoms' charges, and gives any maximum of the density on a bond between two like atoms of a non-metal or metalloid to those atoms.", "Electrons between the atoms, as in an electride, count as an atom's unless the density has a maximum there.", "The values leave out spin–orbit coupling.", "The remaining notes are on the crystal's structure and ground state.", "A partly filled 5f shell has several states in r²SCAN, and a calculation can end in one that is up to 0.1 eV per atom above the lowest, with another gap and another ranking of the magnetic orders.", "The ground state's moments on uranium are the spins alone, without the orbital moments that spin–orbit coupling brings. The real moments on uranium, and their order, may be quite different, or they may vanish.", "r²SCAN puts the filled 5f levels of uranium too high and the empty ones too low, which can close a gap.", "r²SCAN+rVV10 can give a metal moments that are too large, or that the real one lacks, and can choose the wrong order."], "values": {"mean_charges_e": {"Cs": 0.8, "Rh": 0.05, "U": 1.98, "S": -0.95}, "charges_of_unlike_sites_e": {"S1": -0.81, "S2": -1.01}, "mean_basin_volumes_Å3": {"Cs": 34.0, "Rh": 18.3, "U": 18.2, "S": 26.1}}, "structure": {"cell": {"a": 3.744, "b": 15.551, "c": 10.218}, "sites": [["Cs", "4c", 0, 0.2604, 0.25], ["Rh", "4c", 0, 0.5359, 0.25], ["U", "4a", 0, 0, 0], ["S", "4c", 0, 0.9487, 0.25], ["S", "8f", 0, 0.3805, 0.5511]], "relaxed_in": "r²SCAN+rVV10", "starting_structure": "a calculated one from the Open Quantum Materials Database"}, "ground_state": {"method": "r²SCAN+rVV10", "program": "our DFT code", "energy_above_hull_meV_per_atom": 14, "magnetic_order": "antiferromagnetic"}, "run_times": {"this_property": ["Our DFT code, r²SCAN+rVV10 single point with Bader charges (24 atoms, 160 k-points, spin-polarised): 2.0 min on 16 vCPUs (AMD EPYC)."]}}